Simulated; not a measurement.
{"step": "AlFI* → AlF* + I*", "face": "Al₃Ta(110)", "about": "Part of a network of reactions for the thermal atomic layer deposition of Al3Ta on itself. The slab was cut from the crystal at rev-vdW-DF2's lattice (a = 3.846, c = 8.550 Å), and is 8.1 Å thick, with its lowest 57% of atoms held and Al outermost. In rev-vdW-DF2 it had the lowest surface energy of 23 endings of 9 low-index faces that aren't polar, each in its smallest cell, at chemical potentials midway between those of the film's equilibria with its two neighbouring solids. In rev-vdW-DF2's tests of this slab with Cl, CO and an adatom, a finer k-mesh than the energies' moved an energy of adsorption by up to 0.01 eV (0.7%), a wider cell (where the site was the same) by 0.01 eV (0.6%), and more held layers by 0.04 eV (2.3%), where the percentages are of those energies' mean size.", "method": "Plane-wave PAW DFT in our DFT code. rev-vdW-DF2 made the structures and vibrations, from starts that learned potentials proposed, and r²SCAN+rVV10, optB88-vdW and RPBE are single points on those structures. optB88-vdW is close kin to rev-vdW-DF2, so their agreement shows little, and RPBE has no dispersion, so it binds large fragments too weakly. A star marks what is adsorbed. Each fragment is alone in its cell on a clean face, where a film that grows is crowded and rough. Energies are electronic, with no zero-point energy unless they say so. The slab is Al66Ta18, with its lowest 48 atoms held, in a cell of 1.40 nm² by 25 Å, with a dipole correction. Its k-mesh is 2×2 shifted for structures and 3×3 for energies, which are extrapolated from a Gaussian smearing of 0.2 eV. Each energy had a search for lower electronic states. rev-vdW-DF2's also tested for a magnet, and the other methods have spin only where it found one. Wavenumbers are with the slab held still, so by the reduced mass the stretch of a bond to one of its atoms is too low, by up to about half where that atom is much the lighter. Reactants and products are each at their lowest found, and apart, from runs that aren't among those timed here. Atoms count as bonded within 1.22 times the sum of their covalent radii plus 0.1 Å, and hollows of different stacking aren't told apart.", "search": "The learned potential PET-MAD began 18 scans and 40 guesses with the bonds half made, and refined the lowest, which it also tried at 24 other places. Another learned potential climbed from 32 copies of the lowest tops. DFT tried 3 of the lowest paths, and a lower one may exist. Moves between sites and conformers are taken to be faster than the step. One calculator jumped between all these structures, which is the likely cause of any warning on its trajectory's energy.", "known_errors": ["Against 15 barriers of small molecules on Ru, Rh, Ir and NiAl, derived from measurements (three are those of functionals that match molecular beams, one of them RPBE), the mean absolute error was 0.41 eV (46% of the mean size) in rev-vdW-DF2, 0.50 (55%) in r²SCAN+rVV10, 0.35 (39%) in optB88-vdW and 0.16 (18%) in RPBE. On average rev-vdW-DF2 put the 7 from the gas 0.56 eV (77%) too low, the 5 splittings on the surface 0.29 eV (31%) too low and the 3 recombinations 0.28 eV (22%) too high. In rev-vdW-DF2, 29 differences between them of over 0.2 eV (0.87 on average) were 58% off, and 86% had the right sign. So rev-vdW-DF2 missed our pass mark (0.2 eV and 25%, with differences under 50% off and 85% right in sign). RPBE met it. Trends between faces are barely tested. No measured case had a halogen, a precursor or a large ligand, or was on Mo or a silicide.", "In all 26 whole reactions that were checked against tabulated enthalpies (of metal halides, carbonyls and RuO₄), all four methods put the way from the gaseous precursor to the film too far uphill, by a mean 1.6 to 1.9 eV a molecule (47% to 57% of the mean size). Their spread doesn't show this error, and how it's shared among the steps is unknown.", "A random 162 steps were searched again on PET-MAD alone, about three times as hard and from another seed. In rev-vdW-DF2 its top was over 0.1 eV lower (about 14% of a typical barrier) in 24, and that much higher in 11. Only 10 of the lower ones were converged saddles that lead to the products, and those were at most 0.5 eV lower.", "As a test of the program alone, VASP made r²SCAN+rVV10 single points on the same structures for 1099 steps of smaller fragments without spin. Its barriers differed from our DFT code's by a mean 0.004 eV (0.6% of their mean size), and by at most 0.03."], "outcome": "The top is a saddle that was converged on DFT's forces, with a negative curvature along its mode. DFT relaxations from its two sides gave the structures before and after it. Those could stop at 0.05 eV/Å, so either may be a shelf and no true minimum.", "top_above_the_reactants_eV": {"rev-vdW-DF2": 0.6, "r²SCAN+rVV10": 0.68, "optB88-vdW": 0.62, "RPBE": 0.53, "range": "0.15 eV, 25% of their mean size (0.08 eV without RPBE)"}, "reaction_energy_eV": {"rev-vdW-DF2": 0.46, "r²SCAN+rVV10": 0.62, "optB88-vdW": 0.47, "RPBE": 0.28, "range": "0.34 eV, 74% of their mean size (0.16 eV without RPBE)", "signs": "agree"}, "rates": {"about": "By transition-state theory, at kT/h over the highest in free energy of the top and the two sides, with no tunnelling, diffusion or count of equivalent paths. Where two fragments meet, a constant is per site, and is to be multiplied by both coverages. The adsorbate's atoms vibrate harmonically on a rigid slab, with imaginary modes and those under 50 cm⁻¹ raised to that, which understates the entropy of what is loosely bound.", "°C": [200, 300, 400], "forward": {"rev-vdW-DF2_zero_point_change_to_the_top_eV": -0.02, "rev-vdW-DF2_prefactor_over_the_top_at_300_°C_per_s": "1.6e+13", "log10_rate_constant_per_s": {"rev-vdW-DF2": [7.0, 8.1, 8.9], "r²SCAN+rVV10": [6.1, 7.4, 8.3], "optB88-vdW": [6.7, 7.9, 8.7], "RPBE": [7.7, 8.7, 9.4], "range": [1.6, 1.3, 1.1], "range_without_RPBE": [0.9, 0.7, 0.6]}}, "backward": {"rev-vdW-DF2_zero_point_change_to_the_top_eV": 0.0, "rev-vdW-DF2_prefactor_over_the_top_at_300_°C_per_s": "1.4e+12", "log10_rate_constant_per_s": {"rev-vdW-DF2": [10.6, 10.9, 11.1], "r²SCAN+rVV10": [11.5, 11.6, 11.7], "optB88-vdW": [10.5, 10.8, 11.0], "RPBE": [9.5, 10.0, 10.3], "range": [2.0, 1.6, 1.4], "range_without_RPBE": [1.0, 0.8, 0.7]}}}, "in_rev-vdW-DF2": {"apart": {"AlFI*": "Al to 4 Al and 1 Ta; F to 1 Al", "AlF*": "Al to 5 Al", "I*": "I to 2 Al"}, "along_the_path": {"before": {"eV_against_the_top_on_the_structures_mesh": -0.54, "parting_Al1–I3_Å": 2.64, "bonded": "Al to 4 Al and 1 Ta; I to 1 Al"}, "top": {"eV_against_the_top_on_the_structures_mesh": 0.0, "parting_Al1–I3_Å": 4.87, "bonded": "Al to 3 Al and 1 Ta; I to 2 Al"}, "after": {"eV_against_the_top_on_the_structures_mesh": -0.09, "parting_Al1–I3_Å": 5.78, "bonded": "Al to 5 Al; I to 2 Al"}}, "at_the_top": {"bonds_to_the_slab_Å": {"Al1–Al(s)": [2.58, 2.6, 2.72], "Al1–Ta(s)": [2.91], "I3–Al(s)": [2.77, 2.83]}, "own_bonds_Å": {"Al1–F2": 1.67}, "bader_charge_e": -0.98, "bader_charges_e": {"Al1": 0.61, "F2": -0.89, "I3": -0.7}, "work_function_eV": {"clean": 4.01, "with_it": 4.64}, "d_band_centre_of_the_bonded_atoms_when_clean_eV": 0.47, "largest_move_of_a_slab_atom_Å": 0.2, "wavenumbers_cm-1": "25 33 41 69 80 106 175 206 783", "structure_Å": "Al1 0.00 0.00 1.22; F2 0.10 0.06 2.89; I3 -4.29 1.89 2.52; Ta(s) -1.61 0.02 -1.21; Al(s) 1.13 0.02 -1.24; Al(s) -0.26 -2.26 0.00; Al(s) -0.26 2.28 0.00; Al(s) -3.00 2.20 0.09; Al(s) -5.73 2.16 0.10"}}, "doubts": ["Some of these results are doubtful; see the notes after them."], "notes_on_the_results": {"doubts": ["On a rigid slab the saddle has no imaginary mode, so its lowest one is left out of the rates."]}, "run_times": ["a search for a fragment's poses with the learned potential PET-MAD (87 atoms): 587 s on 16 vCPUs (Intel Xeon).", "a search for a step's saddles with the learned potential PET-MAD (87 atoms): 794 s on 16 vCPUs (AMD EPYC).", "rev-vdW-DF2 search for a saddle and its ends in our DFT code, with the learned potential PET-MAD choosing the steps, 2 runs (87 atoms): 322 to 652 s each on 16 vCPUs (AMD EPYC).", "rev-vdW-DF2 relaxation of a slab in our DFT code (84 atoms): 35 s on 16 vCPUs (AMD EPYC).", "rev-vdW-DF2 single point on a slab in our DFT code, with a search for lower electronic states, 3 runs (84 to 87 atoms): 18 to 240 s each on 16 vCPUs (AMD EPYC).", "r²SCAN+rVV10 single point on a slab in our DFT code, with a search for lower electronic states, 2 runs (84 to 87 atoms): 126 to 158 s each on 16 vCPUs (AMD EPYC).", "optB88-vdW single point on a slab in our DFT code, with a search for lower electronic states, 2 runs (84 to 87 atoms): 29 to 61 s each on 16 vCPUs (AMD EPYC).", "RPBE single point on a slab in our DFT code, with a search for lower electronic states, 2 runs (84 to 87 atoms): 28 to 36 s each on 16 vCPUs (AMD EPYC).", "searches for saddles and their ends with a learned potential, and not DFT (87 atoms): 7 s on one shared H100.", "rev-vdW-DF2 force constants of an adsorbate by finite differences in our DFT code (87 atoms): 265 s on 16 vCPUs (Intel Xeon)."]}